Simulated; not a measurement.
{"formula": "Ti2CrIr2AuAl2", "space_group": "P-4m2", "property": "orbital make-up of the electronic states", "method": {"name": "r²SCAN, with Löwdin's projections of the states", "program": "our DFT code", "known_error": "In our tests on 61 crystals, our DFT code and VASP agreed within 0.05 eV on a centre and 1 point on a share nine times in ten, but another choice of orbitals often changes a share by 10 to 60% of itself, and typically moves a centre by 0.1 eV, or by 0.3 for an early metal's d and 0.7 for a metal's p."}, "notes": ["Our DFT code projects the states on free atoms' orbitals, made orthogonal by Löwdin's method, and our own script averages over energy, so counts and shares are approximate.", "A shell's centre is the mean energy of the middle 80% of its filled states, over all its element's atoms, and its marks are the means around their 10% and 90% points. Its count includes its share of the bonds, so a formally empty shell has one too.", "Energies are from the Fermi level, and states are counted down to −12 eV, or −17 for Ti 3d, Cr 3d and Al 3p. A shell may have gaps between its marks, so its centre is a mean and needn't be a level. Weight in a distant band can pull a mark far out, and the centre too.", "Densities of states are of both spins, and are converged to about 5%, except beside narrow peaks and in dips. Those at the Fermi level are averaged over about 0.1 eV, so beside a steep edge they take in its tail.", "The rest of the states lies in shells that aren't named, such as most elements' outer s, or in no orbital, as between the atoms. Most metals' empty p shells aren't projected on, so their neighbours' counts and shares take in part of that weight.", "These states are calculated without spin–orbit coupling, which would split Au 5d and Ir 5d.", "The remaining notes are on the crystal's structure and ground state.", "r²SCAN puts the magnetic metals Cr, Fe and Co too low in energy beside many of their compounds, so one that has been made can seem unstable, most of all where that element is among its competing phases.", "r²SCAN can give a metal moments that are too large, or that the real one lacks, and can choose the wrong order."], "caution": "The crystal's structure or ground state is in some doubt; see the notes after the results.", "structure": {"cell": {"a": 4.326, "c": 6.212}, "sites": [["Ti", "2g", 0, 0.5, 0.2372], ["Cr", "1a", 0, 0, 0], ["Ir", "1b", 0.5, 0.5, 0], ["Ir", "1d", 0, 0, 0.5], ["Au", "1c", 0.5, 0.5, 0.5], ["Al", "2g", 0, 0.5, 0.7551]], "relaxed_in": "r²SCAN", "starting_structure": "a calculated one from the Open Quantum Materials Database"}, "values": {"filled_shells": {"Ti 3d": {"electrons_per_atom": 2.9, "centre_eV": -2.68, "lower_mark_eV": -6.0, "upper_mark_eV": -0.6}, "Cr 3d": {"electrons_per_atom": 5.2, "centre_eV": -1.92, "lower_mark_eV": -4.3, "upper_mark_eV": -0.5}, "Ir 5d": {"electrons_per_atom": 8.1, "centre_eV": -3.59, "lower_mark_eV": -5.6, "upper_mark_eV": -1.8}, "Au 5d": {"electrons_per_atom": 9.6, "centre_eV": -6.06, "lower_mark_eV": -7.2, "upper_mark_eV": -3.5}, "Al 3p": {"electrons_per_atom": 2.5, "centre_eV": -4.15, "lower_mark_eV": -7.3, "upper_mark_eV": -1.2}}, "states_at_the_fermi_level_per_eV_per_atom": 0.47, "mean_states_per_eV_per_atom_in_ranges_from_the_fermi_level": {"−1.5 to 0 eV": 0.5, "−0.3 to 0 eV": 0.39, "0 to 0.3 eV": 0.57, "0 to 1.5 eV": 0.77}, "shares_at_the_fermi_level_percent": {"Cr 3d": 33, "Ti 3d": 27, "Ir 5d": 18, "Al 3p": 8, "Au 5d": 3, "the rest": 10}, "states_at_the_fermi_level_per_eV_per_atom_of_its_element": {"Ti 3d": 0.51, "Cr 3d": 1.23, "Ir 5d": 0.35, "Au 5d": 0.13, "Al 3p": 0.15}}, "ground_state": {"method": "r²SCAN", "program": "our DFT code", "energy_above_hull_meV_per_atom": 74, "magnetic_order": "ferromagnetic", "kind_of_order_is_decided_in_this_method": false}, "notes_on_the_results": {"notes": ["Within 1.5 eV of the Fermi level the density of states, per eV and atom and averaged over about 0.1 eV, is highest (1.33) at the upper end of that range. Within 1.5 eV of the Fermi level it is lowest (0.32) at −1.05 eV.", "The remaining notes are on the crystal's structure and ground state.", "The magnetic order is undecided, since the lowest states are too close to rank with confidence."]}, "run_times": {"this_property": ["Our DFT code, r²SCAN single point with density of states (8 atoms, 384 k-points, 2,475-point k-mesh for the density of states, spin-polarised): 47 s on 16 vCPUs (AMD EPYC)."]}}